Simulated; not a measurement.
{"formula": "Rb2KTl3Br6", "space_group": "C2/m", "property": "refractive index and optical absorption", "method": {"name": "r²SCAN+rVV10 by independent particles, moved to HSE06's gap, without excitons, local fields, phonons or spin–orbit coupling", "program": "dft", "known_error": "In our tests on 54 crystals with direct gaps over 1.2 eV, it missed the refractive index measured below the gap by 3% on average, while Abbe numbers were about a quarter too high, and absorption near the edge was often only half the measured."}, "notes": ["If p, d or f levels of Tl form a band edge, spin–orbit coupling mixes them, which can shrink the spread between polarisations.", "The onsets share the error of HSE06's gap. In our tests on ten halides of Tl or Pb, HSE06 without spin–orbit coupling missed the measured gap by 0.3 eV on average, either way.", "In our tests on five halides of Tl or Pb, HSE06's gap with the coupling was 0.4 to 1.0 eV narrower than the measured one.", "Coordinates of k are in the reciprocal axes of the conventional cell.", "The remaining notes are on the crystal's structure and ground state.", "Without spin–orbit coupling, the gap in r²SCAN+rVV10 of a halide of Tl or Pb is typically about 10% too narrow.", "With spin–orbit coupling a gap in r²SCAN+rVV10 is usually too narrow, so it needn't be nearer the real one than the gap without."], "caution": "Some of these results are doubtful; see the notes after them.", "structure": {"cell": {"a": 20.583, "b": 4.715, "c": 9.462, "beta": 103.29}, "sites": [["Rb", "4i", 0.3344, 0, 0.6693], ["K", "2a", 0, 0, 0], ["Tl", "2c", 0, 0, 0.5], ["Tl", "4i", 0.3325, 0, 0.1656], ["Br", "4i", 0.1629, 0, 0.0752], ["Br", "4i", 0.165, 0, 0.5856], ["Br", "4i", 0.4967, 0, 0.2439]], "relaxed_in": "r²SCAN+rVV10", "starting_structure": "a calculated one from the Alexandria database"}, "values": {"refractive_index_at_long_wavelengths": 1.87, "electronic_permittivity": 3.49, "refractive_index_at_589_nm": 1.93, "birefringence_at_long_wavelengths": 0.003, "birefringence_at_589_nm": 0.003, "abbe_number": 22, "onset_of_direct_absorption_at_1_per_μm_eV": 4.3, "onset_above_band_gap_eV": 0.17, "onset_of_direct_absorption_at_10_per_μm_eV": 4.89, "direct_absorption_at_589_nm_per_μm": 0, "efficiency_of_an_ideal_solar_cell_0.5_μm_thick_by_direct_absorption_percent": 0.0}, "ground_state": {"method": "r²SCAN+rVV10", "program": "dft", "energy_above_hull_meV_per_atom": 23, "magnetic_order": "none"}, "notes_on_the_results": {"notes": ["Every transition is moved up by 0.52 eV, which makes the least direct gap 4.13 eV, as in HSE06. That is also its band gap.", "The transition across r²SCAN+rVV10's least direct gap, at the zone-boundary point k = (1, 0, −0.5), is allowed: its Kane energy 2|p|²/m is 1.24 eV, as a mean over polarisations.", "Some polarisation reaches 1 per μm at 4.16 eV, and at 4.76 eV all of them do, a spread of 0.60 eV. The first polarisation lies at 35° from c and the last at 49° from a, 89° apart.", "Up to 11 eV, the mean ε₂, smoothed by 0.1 eV, has peaks of 7.4 at 6.5 eV, 6.0 at 7.4 eV, 2.9 at 8.9 eV and 2.4 at 10.4 eV.", "Spin–orbit coupling, which is left out, narrows the least direct gap by 0.22 eV, and may move the onsets by as much."]}, "run_times": {"this_property": ["HSE06 single point with band energies (12 atoms, 15 k-points, bands at 8 k-points): 9 s on 16 vCPUs (AMD EPYC).", "r²SCAN+rVV10 single point with independent-particle optics (12 atoms, 36 k-points, 130 bands, k·p interpolation between the k-points): 1.8 min on 4 vCPUs (Intel Xeon).", "r²SCAN+rVV10 single point with independent-particle optics (12 atoms, 36 k-points, 1 k-point for the optics, 35 empty bands): 46 s on 4 vCPUs (Intel Xeon).", "Together these used 13 vCPU-minutes."]}}